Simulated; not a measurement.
{"formula": "NbMnFeSi", "space_group": "F-43m", "property": "refractive index and optical absorption", "method": {"name": "r²SCAN by independent particles, moved to HSE06's gap, without excitons, local fields, phonons or spin–orbit coupling", "program": "dft"}, "notes": ["The onsets share the error of HSE06's gap. In our tests on eight compounds of Cr, Fe, Co or Ni without moments, HSE06's gap was always wider than the measured one, by 0.5 to 2.3 eV, about as much as it lay above plain r²SCAN's.", "The remaining notes are on the crystal's structure and ground state.", "r²SCAN puts the magnetic metals Cr, Fe and Co too low in energy beside many of their compounds, so one that has been made can seem unstable, most of all where that element is among its competing phases.", "In an intermetallic compound, boride, carbide or silicide of a transition metal, the gap in r²SCAN can be too wide as well as too narrow."], "caution": "Some of these results are doubtful; see the notes after them.", "structure": {"cell": {"a": 5.8}, "sites": [["Nb", "4a", 0, 0, 0], ["Mn", "4c", 0.25, 0.25, 0.25], ["Fe", "4d", 0.75, 0.75, 0.75], ["Si", "4b", 0.5, 0.5, 0.5]], "relaxed_in": "r²SCAN", "starting_structure": "a calculated one from the Open Quantum Materials Database"}, "values": {"refractive_index_at_long_wavelengths": 4.71, "electronic_permittivity": 22.2, "refractive_index_at_589_nm": 6.19, "abbe_number": null, "onset_of_direct_absorption_at_1_per_μm_eV": 1.86, "onset_above_band_gap_eV": 0.9, "onset_of_direct_absorption_at_10_per_μm_eV": 2.13, "direct_absorption_at_589_nm_per_μm": 8.6, "efficiency_of_an_ideal_solar_cell_0.5_μm_thick_by_direct_absorption_percent": 13.4}, "ground_state": {"method": "r²SCAN", "program": "dft", "energy_above_hull_meV_per_atom": 191, "magnetic_order": "none"}, "notes_on_the_results": {"notes": ["The shift to HSE06's gap, of 0.91 eV, is probably set by d or f levels. It would then be false for the other transitions, and this spectrum far from the real one.", "Every transition is moved up by 0.91 eV, which makes the least direct gap 1.28 eV, as in HSE06. The band gap in HSE06 is 0.96 eV, and without phonons nothing is absorbed between the two.", "The transition across r²SCAN's least direct gap, at X, is forbidden or nearly so: its Kane energy 2|p|²/m is under 0.01 eV. The first transition at that point whose mean Kane energy is 1 eV or more lies 1.78 eV higher.", "Direct absorption that is under 1 per μm, but can still matter in a thick piece, begins at the least direct gap of 1.28 eV.", "Up to 8 eV, the mean ε₂, smoothed by 0.1 eV, has peaks of 35 at 3.2 eV, 46 at 3.8 eV and 11 at 7.0 eV.", "Light of 589 nm lies above the direct gap, so the index there is the real part of a complex one, which we haven't tested and which can change fast with the wavelength. The index rises by 0.5696 from 656 to 486 nm, for an Abbe number of 9.1, which doesn't count, since the crystal absorbs at or near those wavelengths.", "Sunlight (AM1.5G) offers 50.3 mA/cm² above the band gap of 0.96 eV, of which a film 500 nm thick on a mirror, with no reflection at its front, absorbs 22.2 by direct transitions. With only the radiative loss of a perfect absorber with that gap, a film's efficiency would be 13.4%. With so indirect a gap a real film also absorbs with a phonon's help, as silicon does, and could be far more efficient. That is as uncertain as the absorption near the edge.", "The shift exceeds the gap that it corrects, so the strength of the absorption near the edge is uncertain.", "Spin–orbit coupling, which is left out, narrows the least direct gap by 0.08 eV, and may move the onsets by as much."], "on_the_method": {"known_error": "In our test on pyrite, in which so large a shift was set by d levels, this method put the edge of absorption over 1 eV too high."}}, "run_times": {"this_property": ["HSE06 single point with band energies (4 atoms, 7×7×7 k-mesh, bands at 3 k-points): 9 s on 16 vCPUs (AMD EPYC).", "r²SCAN single point with independent-particle optics (4 atoms, 9×9×9 k-mesh, 51 bands, k·p interpolation between the k-points): 26 s on 4 vCPUs (AMD EPYC).", "r²SCAN single point with independent-particle optics (4 atoms, 9×9×9 k-mesh, 1 k-point for the optics, 21 empty bands): 8 s on 4 vCPUs (AMD EPYC).", "Together these used 4.7 vCPU-minutes."]}}